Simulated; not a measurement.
{"formula": "Tl5AtCl4", "space_group": "C2/m", "property": "refractive index and optical absorption", "method": {"name": "r²SCAN with spin–orbit coupling, by independent particles, with the shift that would give HSE06's gap without the coupling, and without excitons, local fields or phonons", "program": "dft", "known_error": "In our tests it missed 15 measured gaps of compounds of Tl, Pb or Bi by 0.4 eV on average, mostly too low, and eight refractive indices were 4% too high."}, "notes": ["Each transition is smeared by 0.1 eV, which limits how well an onset is placed.", "In our tests on five halides of Tl or Pb, HSE06's gap with the coupling was 0.4 to 1.0 eV narrower than the measured one.", "The remaining notes are on the crystal's structure and ground state.", "Nearly all the compounds of At from which the hull is built are copies of like elements' compounds, so a missing competing phase is likelier than usual.", "Spin–orbit coupling, left out unless a result names it, is strong in At. In our r²SCAN tests it raised four astatides' formation energies by 0.2 eV per At atom, lowered KAtF₄'s by as much, and narrowed the astatides' gaps by up to 0.9 eV.", "Without spin–orbit coupling, the gap in r²SCAN+rVV10 of a halide of Tl or Pb is typically about 10% too narrow.", "With spin–orbit coupling a gap in r²SCAN+rVV10 is usually too narrow, so it needn't be nearer the real one than the gap without."], "values": {"refractive_index_at_long_wavelengths": 2.34, "electronic_permittivity": 5.49, "refractive_index_at_589_nm": 2.62, "refractive_index_at_589_nm_by_polarisation": {"at 52° from a": 2.61, "at 23° from c": 2.62, "along b": 2.62}, "birefringence_at_long_wavelengths": 0.011, "birefringence_at_589_nm": 0.012, "abbe_number": null, "onset_of_direct_absorption_at_1_per_μm_eV": 2.31, "onset_above_band_gap_eV": 0.12, "onset_of_direct_absorption_at_10_per_μm_eV": 2.9, "direct_absorption_at_589_nm_per_μm": 0, "efficiency_of_an_ideal_solar_cell_0.5_μm_thick_by_direct_absorption_percent": 15.4}, "structure": {"cell": {"a": 14.689, "b": 4.671, "c": 11.112, "beta": 118.43}, "sites": [["Tl", "2a", 0, 0, 0], ["Tl", "4i", 0.2047, 0, 0.8319], ["Tl", "4i", 0.3726, 0, 0.6044], ["At", "2c", 0, 0, 0.5], ["Cl", "4i", 0.2102, 0, 0.275], ["Cl", "4i", 0.4255, 0, 0.1262]], "relaxed_in": "r²SCAN+rVV10", "starting_structure": "a guess, made by putting other elements into another crystal's structure, with its cell estimated from like compounds, by learned potentials and a fit to DFT's volumes"}, "ground_state": {"method": "r²SCAN+rVV10", "program": "dft", "energy_above_hull_meV_per_atom": 38, "magnetic_order": "none"}, "notes_on_the_results": {"notes": ["Every transition is moved up by 0.33 eV, which without the coupling would make the least direct gap 2.76 eV, as in HSE06. The coupling narrows r²SCAN's least direct gap by 0.51 eV, to 1.92 eV, which the shift makes 2.25 eV. It narrows r²SCAN's band gap by 0.52 eV, and the same change turns the 2.71 eV in HSE06 into 2.19 eV.", "Some polarisation reaches 1 per μm at 2.27 eV, and at 2.43 eV all of them do, a spread of 0.16 eV. The first polarisation lies at 20° from a and the last at 45° from c, 86° apart.", "Up to 9 eV, the mean ε₂, smoothed by 0.1 eV, has peaks of 5.4 at 3.4 eV and 6.3 at 5.4 eV.", "The mean index rises by 0.3204 from 656 to 486 nm, for an Abbe number of 5.1, which doesn't count, since the crystal absorbs at or near those wavelengths.", "Sunlight (AM1.5G) offers 10.9 mA/cm² above the band gap of 2.19 eV, of which a film 500 nm thick on a mirror, with no reflection at its front, absorbs 8.9 by direct transitions. With only the radiative loss of a perfect absorber with that gap, a film's efficiency would be 15.4%.", "Without the coupling, by the same functional and shift, absorption would reach 1 per μm at 2.79 eV, which is 0.08 eV above its band gap of 2.71 eV; the index at 589 nm would be 2.41; the Abbe number would be 9.3; a film's efficiency would be 6.8%."]}, "run_times": {"this_property": ["r²SCAN single point, 2 runs (10 atoms): 8 s (30 k-points) and 37 s (120 k-points) on 4 vCPUs (Intel Xeon).", "r²SCAN single point with band energies (10 atoms, 30 k-points, bands at 65 k-points): 11 s on 16 vCPUs (Intel Xeon).", "r²SCAN single point with band energies (10 atoms, 30 k-points, bands at 38 k-points): 14 s on 4 vCPUs (Intel Xeon).", "HSE06 single point with band energies (10 atoms, 30 k-points, bands at 6 k-points): 46 s on 16 vCPUs (Intel Xeon).", "r²SCAN+SOC single point with band energies (10 atoms, 30 k-points, with a search for the band edges over many further k-points): 2.5 min on 16 vCPUs (AMD EPYC).", "r²SCAN+SOC single point with independent-particle optics (10 atoms, 36 k-points, 972-point k-mesh for the optics, 116 empty bands): 30 min on 16 vCPUs (AMD EPYC).", "r²SCAN single point with independent-particle optics (10 atoms, 36 k-points, 972-point k-mesh for the optics, 58 empty bands): 2.9 min on 16 vCPUs (Intel Xeon).", "r²SCAN single point with independent-particle optics (10 atoms, 54 k-points, 58 empty bands, k·p interpolation between the k-points): 24 min on 4 vCPUs (Intel Xeon).", "Together these used 11 vCPU-hours."]}}